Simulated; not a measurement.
{"formula": "In2Te2Se", "space_group": "I4_1md", "property": "effective masses", "method": {"name": "r²SCAN+rVV10 without spin–orbit coupling or phonons, as the bare bands' conductivity masses, averaged over each edge's carriers at 300 K", "program": "The DFT code and BoltzTraP2 26.3.1", "known_error": "In our tests against HSE06 with spin–orbit coupling, r²SCAN's mean masses were 8% off for the electrons of 12 semiconductors and 13% off for the holes of nine, which were mostly too light."}, "notes": ["A carrier's mass is the harmonic mean over directions.", "The distance to the next band is the least at one k-point, among the states within 0.1 eV of the edge.", "Spin–orbit coupling on its heavy atoms can change the masses markedly.", "Spin–orbit coupling splits a degenerate valence top, and can make the holes' density-of-states mass lighter.", "The remaining notes are on the crystal's structure and ground state.", "The gap in r²SCAN+rVV10 is typically 20 to 30% too narrow, by our tests.", "With spin–orbit coupling a gap in r²SCAN+rVV10 is usually too narrow, so it needn't be nearer the real one than the gap without."], "values": {"electron_mass_mₑ": 0.32, "electron_masses_by_direction_mₑ": {"in the ab plane": 0.3, "along c": 0.36}, "electron_density_of_states_mass_mₑ": 0.33, "effective_density_of_conduction_states_at_300_K_per_cm3": 4.7e+18, "conduction_bottom_at": "Γ", "distance_to_the_next_conduction_band_eV": 0.18, "hole_mass_mₑ": 0.51, "hole_masses_by_direction_mₑ": {"in the ab plane": 0.36, "along c": 3.1}, "hole_density_of_states_mass_mₑ": 1.4, "effective_density_of_valence_states_at_300_K_per_cm3": 4.3e+19, "valence_top_at": "Γ", "distance_to_the_next_valence_band_eV": 0.0}, "structure": {"cell": {"a": 7.917, "c": 12.769}, "sites": [["In", "8b", 0, 0.2413, 0], ["Te", "8b", 0, 0.2371, 0.2191], ["Se", "4a", 0, 0, 0.6315]], "relaxed_in": "r²SCAN+rVV10", "starting_structure": "a calculated one from the Alexandria database"}, "ground_state": {"method": "r²SCAN+rVV10", "program": "dft", "energy_above_hull_meV_per_atom": 83, "magnetic_order": "none"}, "notes_on_the_results": {"notes": ["Two bands meet at the valence top."]}, "run_times": {"this_property": ["r²SCAN+rVV10 single point with band energies, 2 runs (10 atoms, 3×3×3 k-mesh): 12 s (bands at 1 k-point) and 24 s (bands at 21 k-points) on 4 vCPUs (AMD EPYC).", "r²SCAN+rVV10 single point with band energies, 5 runs (10 atoms, 3×3×3 k-mesh): from 24 s (bands at 100 k-points) to 60 s (bands at 246 k-points) on 16 vCPUs, summing to 3.2 min.", "BoltzTraP2, band interpolation and Boltzmann transport (10 atoms, 6 bands, 584 irreducible k-points): 11 s on 4 vCPUs (AMD EPYC).", "Together these used 55 vCPU-minutes."]}}